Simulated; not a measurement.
{"formula": "CrPdP", "space_group": "P-62m", "property": "surface energy and work function", "of": {"face": "(1 0 -1 0)", "termination": "Cr, with P at 0.34 Å beneath it as cut"}, "method": {"name": "r²SCAN on a slab", "program": "dft", "known_error": "In our r²SCAN tests on four faces of Fe and Ni, work functions were 0.25 to 1.0 eV too low, and Fe's mean surface energy matched measurement; other magnets' are untested."}, "notes": ["The slab was started in the crystal's magnetic order, and no other was tried at the face.", "The surface stress is rough: in our test on one face of a metal, it went from 0.8 to 1.9 N/m with the mesh and the thickness.", "The moments are sizes, for each element's outermost atoms, however deep those lie. Each is within a sphere whose radius is about 0.4 of its atom's shortest bond, so a change in that bond at the face changes the value by that alone.", "The cut breaks 17.4 Cr–P (2.66 Å), 17.4 Cr–Pd (2.81 Å) and 8.7 Pd–P (2.38 Å) bonds per nm², for the two new faces together.", "The slab is bare and stoichiometric. A learned potential (PET-OMat) chose its cut and starting positions, from which r²SCAN relaxed it. A reconstruction may have been missed, and no other thickness was tried.", "The remaining notes are on the crystal's structure and ground state.", "r²SCAN can give a metal moments that are too large, or that the real one lacks, and can choose the wrong order.", "r²SCAN's large moments on Cr made several metals' volumes over 5% too large in our tests."], "structure": {"cell": {"a": 6.41, "c": 3.589}, "sites": [["Cr", "3f", 0.3949, 0, 0], ["Pd", "3g", 0.7326, 0, 0.5], ["P", "1a", 0, 0, 0], ["P", "2d", "1/3", "2/3", 0.5]], "relaxed_in": "r²SCAN", "starting_structure": "a calculated one from the Materials Project", "slab": {"atoms": 18, "thickness_A": 11.1, "surface_cell": {"a": 3.59, "b": 6.41, "gamma": 90.0}}}, "values": {"surface_energy_J_per_m2": 1.35, "work_function_eV": 4.37, "tensile_surface_stress_averaged_over_directions_N_per_m": 1.2, "outer_atoms_move_out_from_slab_middle_A": {"Cr": -0.15}, "moment_within_spheres_of_topmost_atoms_μB": {"Cr": 3.35}, "their_moment_within_spheres_in_the_crystal_μB": {"Cr": 3.23}}, "ground_state": {"method": "r²SCAN", "program": "dft", "energy_above_hull_meV_per_atom": 0, "magnetic_order": "ferromagnetic"}, "run_times": {"this_property": ["The learned potential PET-OMat, first guess at the structure, which DFT may not use (9 atoms): 12 s on 4 vCPUs (Intel Xeon).", "The learned potential PET-OMat, screening and relaxations of candidate slabs, 3 runs (at most 96 atoms): from 26 s (1 face) to 2.8 min (12 faces) on 16 vCPUs, summing to 4.4 min.", "r²SCAN relaxation in a fixed cell, 3 runs (spin-polarised, cell with vacuum): from 36 s (18 atoms, 66 k-points, 6 steps) to 2.8 min (45 atoms, 25 k-points, 5 steps) on 16 vCPUs, summing to 5.0 min.", "r²SCAN single point, 6 runs (spin-polarised): from 19 s (9 atoms, 1,539 k-points) to 5.9 min (45 atoms, 64 k-points, cell with vacuum) on 16 vCPUs, summing to 11 min.", "Together these used 5.4 vCPU-hours.", "These runs were for 3 cuts of its faces together."]}}